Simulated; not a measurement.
{"formula": "IrPdGa2", "space_group": "P4/mmm", "property": "optical response and colour of a metal", "method": {"name": "r²SCAN", "program": "dft", "known_error": "In our tests on 21 metals, its reflectance near 633 nm missed the measured one by 4 percentage points in the median, but by 19 to 28 in copper, TiN and AuAl₂, and in an earlier test by 38 in VN."}, "notes": ["The spectrum is that of independent particles, without local fields or spin–orbit coupling. The free electrons' damping isn't calculated, but taken as 0.1 eV. The transitions between bands are smeared by 0.1 eV, and their lifetimes, which would smooth peaks and dips, are left out.", "A reflectance is a flat surface's at normal incidence, and the colour is that of its mirror reflection in daylight. They and ε are means over polarisations. The film is free-standing and has that mean ε, and the sunlight is AM1.5G. The sphere is far smaller than the wavelength, and a value for a range is a mean over photon energy. The dip is the lowest clear local minimum from 390 to 750 nm, and its place is only rough.", "The lowest plasmon is taken as the first energy at which ε₁ rises through zero with an ε₂ under 2, or under 5 if that zero is sharp. The strongest peak of energy loss can lie far higher. Over 8 eV ε₁ often grazes zero, so the plasmon can be many eV wide, and another zero could have counted. Its energy hasn't been tested against measurement."], "values": {"unscreened_plasma_energy_of_free_electrons_eV": 6.26, "least_unscreened_plasma_energy_over_polarisations_eV": 5.53, "polarisation_of_plasmon_and_onset": "along c", "lowest_plasmon_eV": 18.67, "interband_onset_eV": null, "reflectance_percent": {"450 nm": 45, "550 nm": 51, "633 nm": 50, "650 nm": 48}, "permittivity_at_633_nm": {"ε1": 4.0, "ε2": 16}, "dip_in_reflectance": {"wavelength_nm": 700, "reflectance_percent": 47}, "interband_ε2": {"0.5 eV": 16, "0.75 eV": 17, "1 eV": 15, "1.25 eV": 12, "1.5 eV": 13, "2 eV": 16, "3 eV": 11, "5 eV": 6.3}, "colour_CIELAB": {"L*": 76, "a*": -2, "b*": 6, "C*": 6}, "sunlight_absorbed_by_an_opaque_piece_percent": 43, "daylight_through_a_10_nm_film_percent": 28, "width_of_hyperbolic_range_eV": 0.0, "absorption_of_a_small_sphere_in_water_um2_per_um3": {"400 to 700 nm": 17, "700 to 1350 nm": 7.7}, "mean_interband_ε2_from_800_to_2500_nm": 14}, "structure": {"cell": {"a": 2.902, "c": 6.768}, "sites": [["Ir", "1a", 0, 0, 0], ["Pd", "1b", 0, 0, 0.5], ["Ga", "2h", 0.5, 0.5, 0.2416]], "relaxed_in": "r²SCAN", "starting_structure": "a calculated one from the Alexandria database"}, "ground_state": {"method": "r²SCAN", "program": "dft", "energy_above_hull_meV_per_atom": 46, "magnetic_order": "none"}, "notes_on_the_results": {"notes": ["The free electrons' plasma energy is 6.26 eV (5.5 across c and 7.5 along c). The plasmon is given for light polarised along c, where the crystal conducts best. That polarisation's ε₁ first rises through zero at 2.93 eV, but with an ε₂ of 9.1 that is too damped to count as a plasmon. The lowest zero that is sharp, or has little loss, is the plasmon at 18.67 eV.", "Up to 8 eV, the mean ε₂ of the transitions between bands has local peaks of 17 at 2.1 eV and 11 at 6.4 eV. For light polarised along c, the ε₂ of the transitions between bands is already over 1 at 0.3 eV, the lowest energy that is looked at, so no onset is given. A clear window, in which it stays under 1 just above the plasmon, is looked for only where the plasmon lies under 5 eV.", "At 633 nm, by axis, ε is 9.6 + 15i across c and −7.1 + 17i along c. Depending on the polarisation, it reflects 44% across c and 61% along c, a contrast of 17 points.", "Between 0.5 and 5 eV, a small sphere of it in water absorbs with its most prominent peak at 4.44 eV, where its cross-section for each volume is 52 μm² per μm³ and ε is 0.16 + 7.0i. The sphere's plasmon needs ε₁ near −3.5 and a small ε₂.", "From 1.44 eV to 2.93 eV, ε₁ is negative for one polarisation and positive for another, and that is the widest of several such stretches. But to count as hyperbolic it has to be larger in size than ε₂ in both, and no such range is 0.05 eV wide. Within that stretch it comes nearest at 2.04 eV, where ε is 8.4 + 18i across c and −7.2 + 16i along c."]}, "run_times": {"this_property": ["r²SCAN single point with independent-particle optics (4 atoms, 1,024 k-points, 61 bands, k·p interpolation between the k-points): 42 s on 4 vCPUs (AMD EPYC)."]}}